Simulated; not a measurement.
{"formula": "BaGe2As2", "space_group": "P4_2mc", "property": "point defect", "of": {"defect": "S on As's site"}, "method": {"name": "HSE06 supercell at one k-point, with the atoms held where r²SCAN+rVV10 left them after a search in PBEsol, and corrected for its size", "program": "VASP 6.6.1, with our DFT code for the band gap and the permittivities, and pydefect 0.10.1 for the correction", "known_error": "Twenty donors' levels were 0.13 eV from measured ones on average, but the eight deeper than 0.1 eV were 0.3 off and the worst 1.2."}, "notes": ["Charges from +3 to −1 were calculated, in a supercell of 60 atoms whose images lie 11.1 Å apart. There, at one mean-value k-point, away from Γ, VASP relaxed 13 defect structures with PBEsol, and then, with r²SCAN+rVV10, the best at each charge that the defect held. A relaxation stops, often at its first step in the second functional, once it is predicted to gain under 4 meV more in the first or 8 meV in the second, and that gain is counted. One that runs out of steps may have up to 50 meV left. The size correction (after Kumagai and Oba) uses a static permittivity of 17 to 21 by axis.", "Only the nearest neighbours are listed, so longer bonds may be left out.", "A shallow level's depth isn't the hybrid's own, since the model takes its mass and permittivity from the study in r²SCAN."], "caution": "Some of these results are doubtful; see the notes after them.", "values": {"host_band_gap_eV": 0.7, "stable_charges": [1, 0], "transition_levels": [{"charges": "+1/0", "above_valence_band_eV": 0.69, "below_conduction_band_eV": 0.01, "kind": "shallow donor"}]}, "structure": {"cell": {"a": 7.815, "c": 8.663}, "sites": [["Ba", "2a", 0, 0, 0], ["Ba", "2c", 0, 0.5, 0.023], ["Ge", "4e", 0.1633, 0.5, 0.6076], ["Ge", "4e", 0.3346, 0.5, 0.3673], ["As", "8f", 0.2307, 0.2457, 0.7555]], "relaxed_in": "r²SCAN+rVV10", "starting_structure": "a measured one from the Crystallography Open Database"}, "ground_state": {"method": "r²SCAN+rVV10", "program": "our DFT code", "energy_above_hull_meV_per_atom": 0, "magnetic_order": "none"}, "notes_on_the_results": {"notes": ["VASP then ran HSE06 on three of the defect's structures and on the perfect cell, with the atoms held. Those are the states that were stable in r²SCAN or might become so, and the hybrid hasn't tested any other charge. The valence-band top is the perfect cell's highest level, moved by r²SCAN's step from its k-point to the true top, and the gap of 0.7 eV is HSE06's by our DFT code.", "As the Fermi level rises through the gap, the defect's charge goes from +1 to 0. (+1/0) is shallow: no deeper state of its electron was found, and a hydrogen-like model with a calculated band mass of 0.3 free-electron masses binds it by roughly 0.011 eV. No negative state was found to be stable in the gap (though the crossing (+1/−1) lies only 0.12 eV inside the conduction band).", "Counting from the valence-band top, the study from r²SCAN+rVV10's energies, in the same gap, has (+1/0) shallow, about 0.011 eV from the conduction-band bottom by a hydrogen-like model.", "At a charge of +1, it has 2 Ge at 2.36 Å, where As had 2 Ge at 2.42 Å.", "In HSE06 some of the charge is in a band at a charge of 0, so that state is left out.", "At a charge of −1 the extra electrons spread widely from each of the search's usual starting structures that settled in PBEsol, whose conduction band lies too low. So three distorted starting structures were relaxed again at a k-point where that band lies 0.44 eV higher. The lowest structure that kept those electrons localised was relaxed in r²SCAN+rVV10 at the usual k-point, and kept them there too.", "These further numbers aren't settled. A state at a charge of 0 isn't counted, since some of the charge is in a band. If it is counted, then by HSE06's own states, at +1, 0 and −1, (+1/0) lies 0.10 eV below the conduction-band bottom. The energy of so spread an electron depends on the cell. At its one k-point, the perfect crystal's lowest empty level lies 0.11 eV above the conduction-band bottom, and the electron gains up to 0.08 eV by exchange with itself.", "The remaining notes are on the crystal's structure and ground state.", "In r²SCAN+rVV10, a gap as narrow as this crystal's is often half the real one, or less."]}, "run_times": {"this_property": ["Our DFT code, r²SCAN single point, 2 runs (20 atoms): 18 s (3×3×3 k-mesh) and 43 s (5×5×5 k-mesh) on 4 vCPUs (AMD EPYC).", "Our DFT code, r²SCAN single point with band energies, 2 runs (20 atoms, 48 k-points): 18 s (bands at 16 k-points) and 30 s (bands at 46 k-points) on 16 vCPUs (AMD EPYC).", "Our DFT code, r²SCAN single point with band energies (20 atoms, 32 k-points, bands at 4 k-points): 26 s on 4 vCPUs (AMD EPYC).", "Our DFT code, HSE06 single point with band energies (20 atoms, 32 k-points, bands at 1 k-point): 2.2 min on 32 vCPUs (AMD EPYC).", "Our DFT code, r²SCAN DFPT Γ-point phonons, permittivity and Born charges with their ground state (20 atoms, 5×5×5 k-mesh, further k-points of its own for the field's response): 7.5 min on 16 vCPUs (AMD EPYC).", "pydefect, finite-size charge corrections, 15 runs: 2 to 3 s each on 4 vCPUs, summing to 37 s.", "Its runs, timed or not, include those on the perfect crystal, and the semilocal search for the defect's structures."]}}